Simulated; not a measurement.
{"formula": "C13H11Cl2N2Sb", "space_group": "P2_1/m", "property": "effective masses", "method": {"name": "r²SCAN+rVV10 without spin–orbit coupling or phonons, as the bare bands' conductivity masses, averaged over each edge's carriers at 300 K", "program": "The DFT code and BoltzTraP2 26.3.1"}, "notes": ["A carrier's mass is the harmonic mean over directions.", "The distance to the next band is the least at one k-point, among the states within 0.1 eV of the edge.", "Coordinates of k are in the reciprocal axes of the conventional cell.", "The remaining notes are on the crystal's structure and ground state.", "In a crystal of molecules, the gap in r²SCAN+rVV10 was typically 35 to 45% narrower than by G₀W₀ in our tests."], "structure": {"cell": {"a": 5.364, "b": 15.98, "c": 7.607, "beta": 96.16}, "sites": [["N", "4f", 0.1335, 0.1648, 0.1403], ["H", "2e", 0.1674, 0.25, 0.6466], ["H", "4f", 0.0087, 0.5333, 0.2436], ["H", "4f", 0.0302, 0.6941, 0.2196], ["H", "4f", 0.2815, 0.0525, 0.0701], ["H", "4f", 0.3066, 0.5383, 0.5891], ["H", "4f", 0.4905, 0.6726, 0.4951], ["C", "2e", 0.084, 0.25, 0.7711], ["C", "4f", 0.0082, 0.5342, 0.7554], ["C", "4f", 0.0287, 0.7053, 0.765], ["C", "4f", 0.146, 0.0818, 0.1465], ["C", "4f", 0.1807, 0.5739, 0.663], ["C", "4f", 0.194, 0.6617, 0.6646], ["C", "4f", 0.366, 0.7075, 0.5713], ["Sb", "2e", 0.3882, 0.25, 0.9771], ["Cl", "4f", 0.4736, 0.6088, 0.1736]], "relaxed_in": "r²SCAN+rVV10", "starting_structure": "a measured one from the Crystallography Open Database"}, "values": {"electron_mass_mₑ": 3.1, "electron_masses_by_direction_mₑ": {"along b": 1.5, "at 12° from c": 5.5, "at 12° from the normal to the bc plane": 8.9}, "electron_density_of_states_mass_mₑ": 3.9, "effective_density_of_conduction_states_at_300_K_per_cm3": 1.9e+20, "conduction_bottom_at": "zone-boundary point k = (0, 0, 0.5)", "distance_to_the_next_conduction_band_eV": 0.02, "hole_mass_mₑ": 7.7, "hole_masses_by_direction_mₑ": {"along b": 5.9, "at 13° from the normal to the bc plane": 7.1, "at 13° from c": 13}, "hole_density_of_states_mass_mₑ": 8.9, "effective_density_of_valence_states_at_300_K_per_cm3": 6.7e+20, "valence_top_at": "near k = (0.41, 0, 0.18)", "distance_to_the_next_valence_band_eV": 0.0}, "ground_state": {"method": "r²SCAN+rVV10", "program": "dft", "energy_above_hull_meV_per_atom": 206, "magnetic_order": "none"}, "notes_on_the_results": {"on_the_method": {"known_error": "We have no test on crystals of molecules or on bands as narrow as its electrons' and holes', whose masses depend strongly on the functional, and whose real carriers often hop as small polarons."}}, "run_times": {"this_property": ["r²SCAN+rVV10 single point with band energies, 7 runs (58 atoms, 18 k-points): from 9 s (bands at 2 k-points) to 1.7 min (bands at 320 k-points) on 16 vCPUs, summing to 6.3 min.", "BoltzTraP2, band interpolation and Boltzmann transport (58 atoms, 6 bands, 753 irreducible k-points): 14 s on 4 vCPUs (AMD EPYC).", "Together these used 1.7 vCPU-hours."]}}